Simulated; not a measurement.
{"formula": "MnCr2VO8", "space_group": "Cmmm", "property": "plasma frequency and Fermi velocity", "method": {"name": "r²SCAN+U (U = 1.7 eV on Mn, 1 eV on Cr and 1 eV on V)", "program": "The DFT code and BoltzTraP2 26.3.1", "known_error": "In our tests on 28 metals, its plasma frequencies missed the measured ones by 13% in the median and were mostly too high, most of all in the magnets Fe and FeSn, at 1.7 and 2.6 times the measured."}, "notes": ["BoltzTraP2 interpolated the bands from 768 irreducible k-points. The sums over the Fermi surface are at 300 K, without spin–orbit coupling. The plasma frequency is Drude's, unscreened. All electrons are taken to have one mean free path λ, which isn't calculated. Correlations that make electrons heavier are left out.", "These figures depend on the U, and this method can leave a real Mott insulator metallic.", "These are the figures of the magnetic order that is given, and can change much with that order.", "The remaining notes are on the crystal's structure and ground state.", "r²SCAN+U can choose the wrong magnetic order, or give one to a crystal that really has none."], "caution": "The crystal's structure or ground state is in some doubt; see the notes after the results.", "values": {"plasma_frequency_eV": 1.77, "rms_fermi_velocity_1e5_m_per_s": 2.55, "resistivity_times_mean_free_path_1e-16_ohm_m2": 41.7, "lowest_plasma_frequency_eV": 1.46, "highest_plasma_frequency_eV": 1.98, "resistivity_times_mean_free_path_along_best_axis_1e-16_ohm_m2": 35.4, "resistivity_times_mean_free_path_along_worst_axis_1e-16_ohm_m2": 56.8, "spin_polarisation_of_current_percent": 100}, "structure": {"cell": {"a": 6.266, "b": 6.337, "c": 5.768}, "sites": [["Mn", "2a", 0, 0, 0], ["Cr", "4l", 0, 0.5, 0.2488], ["V", "2d", 0, 0, 0.5], ["O", "4g", 0.2997, 0, 0], ["O", "4h", 0.3009, 0, 0.5], ["O", "8n", 0, 0.1919, 0.2544]], "relaxed_in": "r²SCAN+U (U = 1.7 eV on Mn, 1 eV on Cr and 1 eV on V)", "starting_structure": "a calculated one from the Alexandria database"}, "ground_state": {"method": "r²SCAN+U", "program": "dft", "energy_above_hull_meV_per_atom": 46, "magnetic_order": "ferrimagnetic", "kind_of_order_is_decided_in_this_method": false}, "notes_on_the_results": {"notes": ["The plasma frequency is 1.98 eV along c, 1.84 along b and 1.46 along a, with a root mean square of 1.77.", "The resistivity times λ is 35.4 × 10⁻¹⁶ Ω m² along c, 38.4 along b and 56.8 along a, with a harmonic mean of 41.7.", "The mean plasma frequency is 1.77 eV for the majority spin and 0.00 eV for the minority spin, which add in squares. In these sums the two spins have 0.18 and 0.00 states per eV and atom. With one relaxation time, the current's spin polarisation is 100%, in favour of the majority spin.", "The remaining notes are on the crystal's structure and ground state.", "The magnetic order is undecided, since the lowest states are too close to rank with confidence.", "The crystal comes out as a metal with its U, which suits insulators: a U favours moments, and an order of charges or orbitals that would open a gap can be missed."]}, "run_times": {"this_property": ["r²SCAN+U single point with band energies, 5 runs (12 atoms, 768 k-points, spin-polarised): from 19 s (bands at 292 k-points) to 37 s (bands at 123 k-points) on 16 vCPUs, summing to 2.2 min.", "BoltzTraP2, band interpolation and Boltzmann transport, 3 runs (12 atoms, 6 bands): from 3 s (123 irreducible k-points) to 6 s (768 irreducible k-points) on 4 vCPUs (AMD EPYC), summing to 12 s.", "Together these used 36 vCPU-minutes."]}}